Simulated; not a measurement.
{"formula": "La4Si2O7S3", "space_group": "I4_1/amd", "property": "point defect", "of": {"defect": "Al on Si's site"}, "method": {"name": "HSE06 supercell at one k-point, with the atoms held where r²SCAN left them after a search in PBEsol, and corrected for its size", "program": "VASP 6.6.1, with our DFT code for the band gap and the permittivities, and pydefect 0.10.1 for the correction"}, "notes": ["Charges from +1 to −1 were calculated, in a supercell of 64 atoms whose images lie 11.2 Å apart. There, at one mean-value k-point, away from Γ, VASP relaxed ten defect structures with PBEsol, and then, with r²SCAN, the best at each charge that the defect held. A relaxation stops, often at its first step in the second functional, once it is predicted to gain under 4 meV more in the first or 8 meV in the second, and that gain is counted. One that runs out of steps may have up to 50 meV left. The size correction (after Kumagai and Oba) uses a static permittivity of 17.3 to 18.4 by axis.", "This Al has no valence electron left to give once the defect's charge is −1, so at +1 the further holes are on the host's atoms. Only the nearest neighbours are listed, so longer bonds may be left out.", "The remaining notes are on the crystal's structure and ground state.", "The gap in r²SCAN is typically 20 to 30% too narrow, by our tests."], "caution": "Some of these results are doubtful; see the notes after them.", "values": {"host_band_gap_eV": 3.74, "stable_charges": null, "transition_levels": [{"charges": "+1/0", "above_valence_band_eV": null, "below_conduction_band_eV": null}, {"charges": "0/-1", "above_valence_band_eV": null, "below_conduction_band_eV": null}]}, "structure": {"origin_choice": 2, "cell": {"a": 12.159, "c": 14.443}, "sites": [["La", "16g", 0.1709, 0.4209, 0.875], ["La", "16h", 0, 0.0124, 0.3424], ["Si", "16h", 0, 0.1266, 0.0977], ["O", "8e", 0, 0.25, 0.1435], ["O", "16h", 0, 0.0264, 0.1742], ["O", "32i", 0.1164, 0.11, 0.044], ["S", "4a", 0, 0.75, 0.125], ["S", "4b", 0, 0.25, 0.375], ["S", "16f", 0.3506, 0, 0]], "relaxed_in": "r²SCAN", "starting_structure": "a measured one from the Crystallography Open Database"}, "ground_state": {"method": "r²SCAN", "program": "our DFT code", "energy_above_hull_meV_per_atom": 0, "magnetic_order": "none"}, "notes_on_the_results": {"notes": ["VASP then ran HSE06 on three of the defect's structures and on the perfect cell, with the atoms held. Those are the states that were stable in r²SCAN or might become so, and the hybrid hasn't tested any other charge. The valence-band top is the perfect cell's highest level, moved by r²SCAN's step from its k-point to the true top, and the gap of 3.7 eV is HSE06's by our DFT code.", "The study in r²SCAN has these doubts. A hole traps itself beside it by 0.89 eV, and in the perfect crystal by 0.75 eV, so the defect hardly binds it, and the energy and levels at a charge of 0 aren't counted. The hybrid ran only on its structures, so a level beside a charge of 0 isn't settled here either.", "As the Fermi level rises through the gap, the defect's charge seems to go from +1 to 0, then −1. (+1/0) isn't settled: at a charge of 0, the study in r²SCAN, with self-interaction taken out, traps its hole, and the hybrid binds it less than that study does, and by under 0.6 eV if at all, on a structure from that study. The charge of +1 may not be stable at all, since the state at a charge of 0 may lie lower. (0/−1) isn't settled: at a charge of 0, the study in r²SCAN, with self-interaction taken out, traps its hole, and the hybrid binds it less than that study does, and by under 0.6 eV if at all, on a structure from that study. Whatever that state's energy, the charges +1 and −1 cross 0.44 eV above the valence-band top and 3.30 eV below the conduction-band bottom, so the acceptor level is at least that deep.", "Counting from the valence-band top, the study from r²SCAN's energies, in the same gap, has (0/−1) at 0.89 eV. That study's energy at a charge of 0 isn't plain r²SCAN's, whose self-interaction tends to spread a carrier. The trapped hole's energy is taken from its orbital, as calculated in the same structure without that carrier. Not all of that study's levels are settled.", "At a charge of −1, it has 4 O at 1.74 to 1.78 Å, where Si had 4 O at 1.63 Å. At a charge of +1, it has 4 O at 1.72 to 1.82 Å, where Si had 4 O at 1.63 Å, and lies 0.3 Å off the site, and one O atom has moved 1.1 Å off its site, and one O and one S have formed a bond of 1.74 Å.", "With self-interaction taken out, the study in r²SCAN traps a hole 0.89 eV from the valence-band top, at a charge of 0. Methods can differ by half an eV or more on such a carrier, even on one structure.", "Much of the conduction-band bottom lies on La, whose 4f levels r²SCAN misplaces, so the defect's levels are less sure than usual.", "These further numbers aren't settled. A state at a charge of 0 isn't counted, since a carrier is bound less than in r²SCAN with its self-interaction taken out. If it is counted, then by HSE06's own states, at +1, 0 and −1, (+1/0) lies 0.39 eV above the valence-band top, and (0/−1) lies 0.49 eV above the valence-band top.", "No starting structure put a second hole into the first one's distortion, so a state with two may lie lower than any here, which would deepen its level or add one.", "HSE06 often makes so wide a gap too narrow, by a few tenths of an eV or, in the widest, by over 2 eV, so levels may lie further from one edge or both than is given, and one just inside the true gap may be missed."], "on_the_method": {"known_error": "Only two deep acceptors' levels were checked, which were 0.06 and 0.13 eV deeper than measured."}}, "run_times": {"this_property": ["Our DFT code, r²SCAN single point (64 atoms, 2×2×2 k-mesh): 18 s on 4 vCPUs (AMD EPYC 9R45).", "Our DFT code, HSE06 single point with band energies (64 atoms, 2×2×2 k-mesh, bands at 1 k-point): 7.5 min on 32 vCPUs (Intel Xeon).", "Our DFT code, r²SCAN single point with band energies (64 atoms, 16 k-points, bands at 4 k-points): 15 s on 16 vCPUs (Intel Xeon).", "Our DFT code, r²SCAN DFPT Γ-point phonons, permittivity and Born charges with their ground state (64 atoms, 16 k-points, further k-points of its own for the field's response): 5.3 min on 16 vCPUs (AMD EPYC).", "pydefect, finite-size charge corrections, 16 runs: 1 to 3 s each on 4 vCPUs, summing to 38 s.", "Its runs, timed or not, include those on the perfect crystal, and the semilocal search for the defect's structures."]}}